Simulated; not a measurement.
{"formula": "NaAgC5O5·2H2O", "space_group": "Pbcm", "property": "refractive index and optical absorption", "method": {"name": "r²SCAN+rVV10 by independent particles, moved to HSE06's gap, without excitons, local fields, phonons or spin–orbit coupling", "program": "dft", "known_error": "In our tests on 54 crystals with direct gaps over 1.2 eV, it missed the refractive index measured below the gap by 3% on average, while Abbe numbers were about a quarter too high, and absorption near the edge was often only half the measured."}, "notes": ["Local fields, which are strong in a molecule or a molecular ion, would lower the index most along its bonds, and can halve the birefringence, though they hardly changed a carbonate's.", "The onsets share the error of HSE06's gap. In our tests on 80 compounds of Cu or Ag, HSE06 missed the measured gap by 0.35 eV on average, and was usually too narrow.", "The remaining notes are on the crystal's structure and ground state.", "r²SCAN+rVV10 puts Cu's and Ag's filled d levels too high, so such a compound's gap is typically 0.8 to 1.5 eV too narrow, and can close."], "caution": "The crystal's structure or ground state is in some doubt; see the notes after the results.", "structure": {"cell": {"a": 8.726, "b": 5.948, "c": 14.457}, "sites": [["Na", "4c", 0.0826, 0.25, 0], ["Ag", "4c", 0.5265, 0.25, 0], ["H", "8e", 0.0263, 0.5526, 0.1521], ["H", "8e", 0.1927, 0.6002, 0.1198], ["C", "4d", 0.2292, 0.0792, 0.25], ["C", "8e", 0.3288, 0.0969, 0.1683], ["C", "8e", 0.4879, 0.1135, 0.1998], ["O", "4d", 0.0887, 0.0512, 0.25], ["O", "8e", 0.0914, 0.5623, 0.097], ["O", "8e", 0.2897, 0.0954, 0.0858], ["O", "8e", 0.4001, 0.6257, 0.1458]], "relaxed_in": "r²SCAN+rVV10", "starting_structure": "a measured one from the Crystallography Open Database"}, "values": {"refractive_index_at_long_wavelengths": 1.98, "electronic_permittivity": 3.94, "refractive_index_at_589_nm": 2.21, "refractive_index_at_589_nm_by_polarisation": {"along a": 2.44, "along b": 1.64, "along c": 2.45}, "birefringence_at_long_wavelengths": 0.598, "birefringence_at_589_nm": 0.814, "abbe_number": null, "onset_of_direct_absorption_at_1_per_μm_eV": 2.76, "onset_above_band_gap_eV": 0.24, "onset_of_direct_absorption_at_10_per_μm_eV": 2.86, "direct_absorption_at_589_nm_per_μm": 0, "efficiency_of_an_ideal_solar_cell_0.5_μm_thick_by_direct_absorption_percent": 8.4}, "ground_state": {"method": "r²SCAN+rVV10", "program": "dft", "energy_above_hull_meV_per_atom": 208, "magnetic_order": "none"}, "notes_on_the_results": {"notes": ["Every transition is moved up by 0.85 eV, which makes the least direct gap 2.56 eV, as in HSE06. The band gap in HSE06 is 2.52 eV, and without phonons nothing is absorbed between the two.", "The transition across r²SCAN+rVV10's least direct gap, at Γ, is weak: its Kane energy 2|p|²/m is 0.03 eV, as a mean over polarisations (0.00 along a, 0.09 along b and 0.00 along c). That is summed over the 2 transitions within about 0.03 eV of the lowest. The first transition at that point whose mean Kane energy is 1 eV or more lies 0.32 eV higher.", "Some polarisation reaches 1 per μm at 2.58 eV, and at 2.80 eV all of them do, a spread of 0.22 eV. By axis, it is first reached at 2.80 eV along a, 2.58 eV along b and 2.75 eV along c.", "Up to 10 eV, the mean ε₂, smoothed by 0.1 eV, has peaks of 10 at 3.4 eV, 0.87 at 4.6 eV, 3.6 at 7.0 eV and 0.91 at 8.2 eV.", "The mean index rises by 0.3252 from 656 to 486 nm, for an Abbe number of 3.7, which doesn't count, since the crystal absorbs at or near those wavelengths.", "Sunlight (AM1.5G) offers 5.9 mA/cm² above the band gap of 2.52 eV, of which a film 500 nm thick on a mirror, with no reflection at its front, absorbs 4.1. With only the radiative loss of a perfect absorber with that gap, a film's efficiency would be 8.4%.", "The remaining notes are on the crystal's structure and ground state.", "Its volume ends 6% smaller than in the measured structure from which it began."]}, "run_times": {"this_property": ["HSE06 single point with band energies (72 atoms, 18 k-points, bands at 6 k-points): 69 s on 32 vCPUs (AMD EPYC).", "r²SCAN+rVV10 single point with independent-particle optics (72 atoms, 24 k-points, 12-point k-mesh for the optics, 366 bands, k·p interpolation between the k-points): 62 s on 16 vCPUs (AMD EPYC).", "r²SCAN+rVV10 single point with independent-particle optics (72 atoms, 24 k-points, 1 k-point for the optics, 94 empty bands): 36 s on 16 vCPUs (AMD EPYC).", "Together these used 63 vCPU-minutes."]}}